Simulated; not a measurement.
{"formula": "Ba4Zn3In", "space_group": "I4/mmm", "property": "relaxed structure and formation energy", "method": {"name": "r²SCAN", "program": "dft", "known_error": "On alloys and other crystals with few anions or none in our tests, it missed measured formation enthalpies by 0.05 eV per atom and volumes by 1.5% on average."}, "notes": ["A learned potential took the relaxation's first steps, and DFT finished it. No distortion of lower symmetry was looked for, except any that an order of spins or orbitals brings, so the crystal may be unstable against one.", "The hull is built from a list of measured and predicted phases of these elements, in the same method. Most of those were relaxed by a learned potential and then loosely by DFT, which in a few left the potential's cell as it was.", "The states at the Fermi level are averaged over about 0.1 eV.", "A label such as Zn1 counts that element's sites, in the structure's order.", "The formation energy is relative to bcc Ba, hcp Zn and tetragonal In.", "Our list of phases has no other structure of this formula, so none was compared."], "values": {"formation_energy_eV_per_atom": -0.251, "energy_above_hull_meV_per_atom": 51, "cohesive_energy_eV_per_atom": 2.12, "band_gap_eV": 0.0, "states_at_fermi_level_per_eV_per_atom": 0.72, "unenhanced_sommerfeld_coefficient_mJ_per_K2_per_mol_of_atoms": 1.7, "density_g_per_cm3": 5.05, "volume_Å3_per_atom": 35.34, "magnetic_order": "none", "dimensions_of_bonding": 3, "is_polar": false, "nearest_neighbours_Å": {"Ba–Zn": 3.55, "Ba–In": 3.61}, "neighbours": {"Ba": "6 Zn (2 at 3.55, 2 at 3.56 and 2 at 3.61 Å), 2 In at 3.61 Å and 6 Ba (1 at 4.04, 4 at 4.14 and 1 at 4.21 Å)", "Zn1": "8 Ba at 3.61 Å", "Zn2": "8 Ba (4 at 3.55 and 4 at 3.56 Å) [cube]", "In": "8 Ba at 3.61 Å"}, "lowest_mixture_of_other_formulas": [{"formula": "Ba28In11", "space_group": "Imm2", "share_of_atoms": 0.443, "formation_energy_eV_per_atom": -0.395, "structure_is_by_analogy": true}, {"formula": "Ba2Zn3", "space_group": "Immm", "share_of_atoms": 0.382, "formation_energy_eV_per_atom": -0.215, "structure_is_from": "Alexandria"}, {"formula": "BaZn5", "space_group": "Cmcm", "share_of_atoms": 0.175, "formation_energy_eV_per_atom": -0.26, "structure_is_from": "the Materials Project"}], "energy_above_that_mixture_meV_per_atom": 51}, "structure": {"cell": {"a": 5.852, "c": 16.514}, "sites": [["Ba", "8g", 0, 0.5, 0.1276], ["Zn", "2a", 0, 0, 0], ["Zn", "4e", 0, 0, 0.2507], ["In", "2b", 0, 0, 0.5]], "relaxed_in": "r²SCAN", "before_relaxation": {"source": "a calculated one from the Alexandria database", "space_group": "I4/mmm", "cell": {"a": 5.893, "c": 16.615}, "sites": [["Ba", "8g", 0, 0.5, 0.1274], ["Zn", "2a", 0, 0, 0], ["Zn", "4e", 0, 0, 0.2513], ["In", "2b", 0, 0, 0.5]]}}, "notes_on_the_results": {"notes": ["The relaxed crystal is itself among the listed phases, one from Alexandria.", "No lower state came from starting with parallel spins."]}, "run_times": {"relaxation_and_ground_state": ["The learned potential PET-MAD, first guess at the structure, which DFT may not use (8 atoms): 17 s on 4 vCPUs (AMD EPYC).", "r²SCAN single point, 4 runs (8 atoms): from 11 s (147 k-points, light settings) to 3.2 min (32 k-points, spin-polarised) on 4 vCPUs, summing to 5.1 min.", "r²SCAN relaxation, 3 runs (8 atoms): from 37 s (288 k-points, 5 steps) to 81 s (147 k-points, spin-polarised, 6 steps) on 16 vCPUs, summing to 3.2 min.", "r²SCAN single point with band energies (8 atoms, 147 k-points, bands at 87 k-points): 7 s on 16 vCPUs (AMD EPYC).", "Together these used 74 vCPU-minutes."]}}